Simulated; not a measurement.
{"formula": "Rb2NaCrF6", "space_group": "Fm-3m", "property": "Bader charges", "method": {"name": "r²SCAN+U (U = 1 eV on Cr), with Bader's analysis of the density", "program": "our DFT code", "known_error": "In our tests on over 100 crystals, our DFT code's and VASP's mean charges of an element differed by 0.01 e in the median, and by about 0.3 e at most, in perchlorates, where our DFT code's match a calculation with all the electrons."}, "notes": ["A Bader charge is not an oxidation state: in a salt it's usually smaller, and in an alloy it also counts how the atoms share the space.", "Our own script averages the atoms' charges, and gives any maximum of the density on a bond between two like atoms of a non-metal or metalloid to those atoms.", "The remaining notes are on the crystal's structure and ground state.", "In our tests on five chlorides and bromides, the gap in r²SCAN with a U was up to 1.5 eV too narrow. We have tested no fluoride, whose gap may be several eV too narrow.", "r²SCAN+U can choose the wrong magnetic order, or give one to a crystal that really has none."], "caution": "The crystal's structure or ground state is in some doubt; see the notes after the results.", "structure": {"cell": {"a": 8.398}, "sites": [["Rb", "8c", 0.25, 0.25, 0.25], ["Na", "4a", 0, 0, 0], ["Cr", "4b", 0.5, 0.5, 0.5], ["F", "24e", 0.2712, 0, 0]], "relaxed_in": "r²SCAN+U (U = 1 eV on Cr)", "starting_structure": "a measured one from the Crystallography Open Database"}, "values": {"mean_charges_e": {"Rb": 0.91, "Na": 0.91, "Cr": 2.04, "F": -0.79}, "mean_basin_volumes_Å3": {"Rb": 23.2, "Na": 7.8, "Cr": 7.4, "F": 14.4}}, "ground_state": {"method": "r²SCAN+U", "program": "our DFT code", "energy_above_hull_meV_per_atom": 0, "magnetic_order": "ferromagnetic", "kind_of_order_is_decided_in_this_method": false}, "notes_on_the_results": {"notes": ["The remaining notes are on the crystal's structure and ground state.", "The magnetic order is undecided, since the lowest states are too close to rank with confidence.", "The gap depends on the order: in r²SCAN+U and on the same k-points, another state, with opposed spins and no net moment, has a gap that is 0.07 eV wider."]}, "run_times": {"this_property": ["Our DFT code, r²SCAN+U single point with Bader charges (10 atoms, 432 k-points, spin-polarised): 13 s on 4 vCPUs (AMD EPYC)."]}}